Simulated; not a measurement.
{"material": "Au(001) on ReB₂(10−10) (rhenium diboride structure)", "family": "metal films on borides", "design": {"metal": "Au(001)", "substrate": "ReB2(10-10)"}, "interface": "Au(001) on ReB₂(10−10) (rhenium diboride structure)", "metal_structure": "fcc", "model": "A clean film on a clean face, at 0 K. It is strained to a common cell with at least six of its atoms to a layer, and never to a smaller one or a multiple of that, even where the two lattices match, so it usually meets the face at many different sites. The work of adhesion is the work to part them, or twice the metal's surface energy if that is less. The contact angle follows from it by the Young–Dupré equation.", "method": "r²SCAN+rVV10 with PAW at 450 eV, in the DFT code. The learned potential PET-MAD searched for the face's reconstruction and the film's placing, and DFT relaxed the lowest that it found, with the ceramic's lower half held and the film's outer layers rigid. There is no dipole correction. Each material's crystal and surface energy, and an insulator's band edges, were calculated once beforehand, and aren't among this design's timed runs.", "check_against_measurements": {"summary": "The work of adhesion was compared with published wetting, mostly read at second hand (Samsonov 1973, Passerone 2006 and 2007, and others). Nearly all is of liquid drops, whose works were divided by 0.78, the median ratio of the liquids' measured tensions to the calculated surface energies. On 18 pairs, changes were 1.21 J/m² off, against 1.36 for predicting none. All 18 were calculated to wet fully, though 13 were measured at over 90°, perhaps on oxidised faces. Each value is then twice the metal's surface energy, whatever the substrate. With one disputed pair, Cu on TiB₂, the method is no better than predicting no change. The height is unchecked. Those pairs are all on TiB₂, ZrB₂ and HfB₂, so the other borides are unchecked, as are films of Sb, Bi and compounds.", "properties": {"work of adhesion": {"bar": "missed, with an error in a change of 1.21 J/m² where at most 0.45 was allowed, and 55% of signs right where 80% were needed", "least_change_taken_as_resolved": "1.3 J/m²"}}}, "work_of_adhesion_J_per_m2": 2.79, "work_to_part_J_per_m2": 3.26, "work_to_part_before_sides_relax_J_per_m2": 3.48, "work_to_part_by_PET_MAD_J_per_m2": 2.52, "given_back_as_sides_relax_J_per_m2": {"film": 0.1, "ceramic": 0.11}, "contact_angle_degrees": 0, "metal_surface_energy_J_per_m2": 1.39, "ceramic_surface_energy_mean_of_both_faces_J_per_m2": 3.74, "first_layer_above_highest_ceramic_atom_angstrom": 2.05, "first_layer_to_nearest_ceramic_atom": {"Au–Re": {"least_angstrom": 2.72, "mean_angstrom": 2.88, "film_atoms": 8, "film_atoms_near_the_least": 6, "near_means_within_angstrom": 0.35}, "Au–B": {"least_angstrom": 2.17, "mean_angstrom": 2.51, "film_atoms": 8, "film_atoms_near_the_least": 4, "near_means_within_angstrom": 0.35}}, "in_the_top_angstrom_of_a_cell_of_the_bare_face": "2 Re and 4 B", "area_angstrom2": 64.8, "film_principal_strains": [0.0355, -0.0692], "angle_as_laid_between_film_shortest_in_plane_bond_and_face_shortest_repeat_degrees": 20.2, "k_mesh": [4, 3, 1], "crystals": ["ReB₂ is indexed in P63/mmc, with a = 2.897 Å, c = 7.457 Å, as DFT relaxed it. It started from the Crystallography Open Database's entry 2310090, which PET-MAD relaxed first."], "structure_relaxed_by_PET_MAD": {"cell_angstrom": [[2.897, 7.457, 0.0], [-8.692, 0.0, 0.0], [0.0, 0.0, 27.717]], "elements": ["Re", "Re", "Re", "B", "B", "B", "B", "B", "B", "Re", "Re", "Re", "B", "B", "B", "B", "B", "B", "Re", "Re", "Re", "B", "B", "B", "B", "B", "B", "Re", "Re", "Re", "B", "B", "B", "B", "B", "B", "Re", "Re", "Re", "B", "B", "B", "B", "B", "B", "Re", "Re", "Re", "B", "B", "B", "B", "B", "B", "Re", "Re", "Re", "B", "B", "B", "B", "B", "B", "Re", "Re", "Re", "B", "B", "B", "B", "B", "B", "Au", "Au", "Au", "Au", "Au", "Au", "Au", "Au", "Au", "Au", "Au", "Au", "Au", "Au", "Au", "Au", "Au", "Au", "Au", "Au", "Au", "Au", "Au", "Au", "Au", "Au", "Au", "Au", "Au", "Au", "Au", "Au"], "positions_angstrom": [[-5.793, 1.864, 5.502], [-2.896, 1.864, 5.502], [0.001, 1.864, 5.502], [-5.793, 4.072, 5.5], [-2.896, 4.072, 5.5], [0.002, 4.072, 5.5], [-5.793, 7.113, 5.502], [-2.896, 7.113, 5.502], [0.001, 7.113, 5.502], [-4.345, 5.592, 6.213], [-1.448, 5.592, 6.213], [1.45, 5.592, 6.213], [-4.345, 3.374, 6.113], [-1.447, 3.374, 6.113], [-7.242, 3.374, 6.113], [-4.345, 0.354, 6.113], [-1.447, 0.354, 6.113], [-7.242, 0.354, 6.113], [-4.346, 1.864, 7.865], [-1.448, 1.864, 7.865], [-7.243, 1.864, 7.865], [-4.346, 4.079, 7.872], [-1.448, 4.079, 7.872], [1.449, 4.079, 7.872], [-4.346, 7.106, 7.872], [-1.448, 7.106, 7.872], [1.449, 7.106, 7.872], [-5.794, 5.593, 8.704], [-2.897, 5.593, 8.704], [-0.0, 5.593, 8.704], [-5.794, 3.37, 8.704], [-2.897, 3.37, 8.704], [0.0, 3.37, 8.704], [-5.794, 0.358, 8.704], [-2.897, 0.358, 8.704], [0.0, 0.358, 8.704], [-5.789, 1.864, 10.402], [-2.895, 1.862, 10.396], [-0.002, 1.862, 10.404], [-5.797, 4.087, 10.387], [-2.894, 4.086, 10.386], [-0.003, 4.085, 10.389], [-5.792, 7.098, 10.387], [-2.893, 7.1, 10.388], [-0.001, 7.098, 10.386], [-4.341, 5.592, 11.226], [-1.448, 5.59, 11.234], [1.447, 5.589, 11.229], [-4.343, 3.377, 11.206], [-1.45, 3.376, 11.223], [-7.248, 3.374, 11.225], [-4.344, 0.35, 11.218], [-1.45, 0.35, 11.209], [-7.238, 0.354, 11.224], [-4.35, 1.866, 12.876], [-1.44, 1.854, 12.885], [-7.24, 1.861, 12.89], [-4.355, 4.082, 12.903], [-1.448, 4.087, 12.931], [1.424, 4.077, 12.94], [-4.321, 7.104, 12.935], [-1.45, 7.094, 12.926], [1.461, 7.097, 12.909], [-5.792, 5.586, 13.607], [-2.906, 5.567, 13.697], [0.006, 5.612, 13.7], [-5.805, 3.39, 13.66], [-2.911, 3.368, 13.653], [-0.017, 3.37, 13.72], [-5.776, 0.352, 13.715], [-2.888, 0.352, 13.65], [0.014, 0.331, 13.666], [-4.533, 6.098, 15.98], [-2.919, 9.448, 15.398], [-5.744, 9.198, 15.406], [-8.184, 7.974, 15.787], [-1.953, 6.888, 15.961], [-7.068, 5.199, 15.99], [-6.714, 11.77, 15.978], [-0.54, 10.809, 15.798], [-2.725, 5.136, 18.111], [-1.286, 8.962, 17.939], [-3.801, 8.039, 17.935], [-6.315, 7.104, 18.005], [-8.856, 6.144, 18.108], [-2.374, 11.644, 18.012], [-4.872, 10.669, 17.936], [-7.406, 9.775, 17.958], [-4.518, 6.108, 20.167], [-3.069, 9.837, 20.167], [-5.604, 8.905, 20.167], [-8.139, 7.973, 20.167], [-1.983, 7.04, 20.167], [-7.053, 5.176, 20.167], [-6.691, 11.701, 20.167], [-0.534, 10.769, 20.167], [-2.707, 5.176, 22.217], [-1.258, 8.905, 22.217], [-3.793, 7.973, 22.217], [-6.328, 7.04, 22.217], [-8.864, 6.108, 22.217], [-2.345, 11.701, 22.217], [-4.88, 10.769, 22.217], [-7.415, 9.837, 22.217]]}, "structure_relaxed_by_DFT": {"cell_angstrom": [[2.897, 7.457, 0.0], [-8.692, 0.0, 0.0], [0.0, 0.0, 27.717]], "elements": ["Re", "Re", "Re", "B", "B", "B", "B", "B", "B", "Re", "Re", "Re", "B", "B", "B", "B", "B", "B", "Re", "Re", "Re", "B", "B", "B", "B", "B", "B", "Re", "Re", "Re", "B", "B", "B", "B", "B", "B", "Re", "Re", "Re", "B", "B", "B", "B", "B", "B", "Re", "Re", "Re", "B", "B", "B", "B", "B", "B", "Re", "Re", "Re", "B", "B", "B", "B", "B", "B", "Re", "Re", "Re", "B", "B", "B", "B", "B", "B", "Au", "Au", "Au", "Au", "Au", "Au", "Au", "Au", "Au", "Au", "Au", "Au", "Au", "Au", "Au", "Au", "Au", "Au", "Au", "Au", "Au", "Au", "Au", "Au", "Au", "Au", "Au", "Au", "Au", "Au", "Au", "Au"], "positions_angstrom": [[-5.793, 1.864, 5.502], [-2.896, 1.864, 5.502], [0.001, 1.864, 5.502], [-5.793, 4.072, 5.5], [-2.896, 4.072, 5.5], [0.002, 4.072, 5.5], [-5.793, 7.113, 5.502], [-2.896, 7.113, 5.502], [0.001, 7.113, 5.502], [-4.345, 5.592, 6.213], [-1.448, 5.592, 6.213], [1.45, 5.592, 6.213], [-4.345, 3.374, 6.113], [-1.447, 3.374, 6.113], [-7.242, 3.374, 6.113], [-4.345, 0.354, 6.113], [-1.447, 0.354, 6.113], [-7.242, 0.354, 6.113], [-4.346, 1.864, 7.865], [-1.448, 1.864, 7.865], [-7.243, 1.864, 7.865], [-4.346, 4.079, 7.872], [-1.448, 4.079, 7.872], [1.449, 4.079, 7.872], [-4.346, 7.106, 7.872], [-1.448, 7.106, 7.872], [1.449, 7.106, 7.872], [-5.794, 5.593, 8.704], [-2.897, 5.593, 8.704], [0.0, 5.593, 8.704], [-5.794, 3.37, 8.704], [-2.897, 3.37, 8.704], [0.0, 3.37, 8.704], [-5.794, 0.358, 8.704], [-2.897, 0.358, 8.704], [0.0, 0.358, 8.704], [-5.795, 1.866, 10.415], [-2.896, 1.864, 10.418], [0.0, 1.862, 10.417], [-5.799, 4.09, 10.383], [-2.896, 4.089, 10.384], [-0.004, 4.088, 10.384], [-5.79, 7.095, 10.383], [-2.893, 7.097, 10.382], [-0.0, 7.095, 10.384], [-4.34, 5.595, 11.225], [-1.449, 5.592, 11.239], [1.443, 5.59, 11.228], [-4.346, 3.376, 11.21], [-1.448, 3.374, 11.228], [-7.249, 3.377, 11.226], [-4.346, 0.352, 11.223], [-1.448, 0.352, 11.213], [-7.238, 0.351, 11.224], [-4.357, 1.872, 12.877], [-1.441, 1.854, 12.889], [-7.242, 1.864, 12.883], [-4.362, 4.092, 12.899], [-1.449, 4.092, 12.929], [1.425, 4.087, 12.936], [-4.323, 7.097, 12.928], [-1.45, 7.092, 12.924], [1.465, 7.092, 12.904], [-5.794, 5.592, 13.602], [-2.91, 5.569, 13.671], [0.008, 5.617, 13.671], [-5.81, 3.398, 13.642], [-2.916, 3.378, 13.631], [-0.019, 3.376, 13.703], [-5.776, 0.351, 13.693], [-2.883, 0.351, 13.626], [0.018, 0.331, 13.646], [-4.553, 6.18, 15.964], [-2.96, 9.554, 15.432], [-5.7, 9.105, 15.438], [-8.164, 7.986, 15.731], [-1.951, 6.944, 15.877], [-7.052, 5.148, 15.973], [-6.712, 11.731, 15.888], [-0.567, 10.834, 15.751], [-2.718, 5.13, 17.993], [-1.273, 8.952, 17.856], [-3.794, 8.051, 17.879], [-6.326, 7.11, 17.934], [-8.863, 6.134, 17.993], [-2.363, 11.63, 17.928], [-4.877, 10.65, 17.873], [-7.412, 9.777, 17.869], [-4.524, 6.093, 20.028], [-3.075, 9.821, 20.028], [-5.61, 8.889, 20.028], [-8.145, 7.957, 20.028], [-1.989, 7.025, 20.028], [-7.059, 5.16, 20.028], [-6.697, 11.685, 20.028], [-0.54, 10.753, 20.028], [-2.713, 5.16, 22.078], [-1.264, 8.889, 22.078], [-3.8, 7.957, 22.078], [-6.335, 7.025, 22.078], [-8.87, 6.093, 22.078], [-2.351, 11.685, 22.078], [-4.886, 10.753, 22.078], [-7.421, 9.821, 22.078]]}, "work_of_adhesion_is_capped": "The calculated work to part is larger than the metal's own work of cohesion, so the work of adhesion is the latter. The work to part is the interface's, and a margin of under about 0.1 J/m² doesn't settle which would break first.", "run_times": ["search of a film's placings with PET-MAD (104 atoms): 56 s on 16 vCPUs (Intel Xeon).", "r²SCAN+rVV10 relaxation of a slab, 5 runs (32 to 104 atoms): 60 to 670 s each on 16 vCPUs (AMD EPYC)."]}